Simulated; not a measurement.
{"formula": "Ca2CoPtO6", "space_group": "P-1", "property": "altermagnetism and spin splitting", "method": {"name": "r²SCAN+U (U = 2.3 eV on Co)", "program": "dft", "known_error": "Its classing of a given order agreed with a second analysis for all 137 antiferromagnets in our tests, so it is as sure as the calculated order and structure."}, "notes": ["These values belong to the calculated collinear order, which may well not be the real one, and another order would have others.", "In the calculated order, spins are opposed in half of the Co–Pt pairs at 3.79 Å and in half at 3.85 Å. The real crystal's pattern can be another.", "The values leave out spin–orbit coupling.", "The remaining notes are on the crystal's structure and ground state.", "A non-collinear magnetic order, of which none was calculated, may be lower.", "r²SCAN+U can choose the wrong magnetic order, or give one to a crystal that really has none."], "caution": "The crystal's structure or ground state is in some doubt; see the notes after the results.", "structure": {"cell": {"a": 5.363, "b": 5.409, "c": 5.439, "alpha": 119.42, "beta": 90.99, "gamma": 118.69}, "sites": [["Ca", "2i", 0.2664, 0.522, 0.7671], ["Co", "1a", 0, 0, 0], ["Pt", "1f", 0.5, 0, 0.5], ["O", "2i", 0.1541, 0.894, 0.6486], ["O", "2i", 0.3014, 0.0071, 0.1951], ["O", "2i", 0.3048, 0.5049, 0.1904]], "relaxed_in": "r²SCAN+U (U = 2.3 eV on Co)", "starting_structure": "a calculated one from the Alexandria database"}, "values": {"is_altermagnet": false, "largest_spin_moment_within_a_sphere_μB": 2.89}, "ground_state": {"method": "r²SCAN+U", "program": "dft", "energy_above_hull_meV_per_atom": 98, "magnetic_order": "antiferromagnetic", "kind_of_order_is_decided_in_this_method": false}, "notes_on_the_results": {"notes": ["It isn't an altermagnet, since a translation takes one spin's atoms to the other's, which makes the two spins' bands the same at every k-point. None of the orders that were searched is one.", "The remaining notes are on the crystal's structure and ground state.", "The magnetic order is undecided, since the lowest states are too close to rank with confidence.", "In its magnetic order, a distortion shifts atoms by up to 0.02 Å, which is averaged out in the structure that is given.", "The crystal comes out as a metal with its U, which suits insulators: a U favours moments, and an order of charges or orbitals that would open a gap can be missed."]}}